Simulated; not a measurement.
{"formula": "ZnAl2O4", "space_group": "Fd-3m", "property": "point defect", "of": {"defect": "Mg on Al's site"}, "method": {"name": "HSE06 supercell at one k-point, with the atoms relaxed from where r²SCAN left them after a search in PBEsol, and corrected for its size, with r²SCAN's changes of energy in a larger supercell of 182 atoms", "program": "VASP 6.6.1, with our DFT code for the band gap and the permittivities, and pydefect 0.10.1 for the correction", "known_error": "Only two deep acceptors' levels were checked, which were 0.06 and 0.13 eV deeper than measured; it binds localised holes less deeply than our study in r²SCAN, by up to 2 eV in the widest gaps; those tests had no larger supercell and no relaxation in the hybrid."}, "notes": ["Charges from +1 to −1 were calculated, in a supercell of 84 atoms whose images lie 9.9 Å apart. There, at one mean-value k-point, away from Γ, VASP relaxed eleven defect structures with PBEsol, and then, with r²SCAN, the best at each charge that the defect held. A relaxation stops, often at its first step in the second functional, once it is predicted to gain under 4 meV more in the first or 8 meV in the second, and that gain is counted. One that runs out of steps may have up to 50 meV left. The size correction (after Kumagai and Oba) uses a static permittivity of 8.6.", "Only the nearest neighbours are listed, so longer bonds may be left out.", "The remaining notes are on the crystal's structure and ground state.", "The gap in r²SCAN is typically 20 to 30% too narrow, by our tests."], "caution": "Some of these results are doubtful; see the notes after them.", "structure": {"origin_choice": 2, "cell": {"a": 8.079}, "sites": [["Zn", "8a", 0.125, 0.125, 0.125], ["Al", "16d", 0.5, 0.5, 0.5], ["O", "32e", 0.2641, 0.2641, 0.2641]], "relaxed_in": "r²SCAN", "starting_structure": "a measured one from the Crystallography Open Database"}, "values": {"host_band_gap_eV": 5.99, "stable_charges": [0, -1], "further_charges_may_be_stable": true, "transition_levels": [{"charges": "0/-1", "above_valence_band_eV": null, "below_conduction_band_eV": null}]}, "ground_state": {"method": "r²SCAN", "program": "our DFT code", "energy_above_hull_meV_per_atom": 0, "magnetic_order": "none"}, "notes_on_the_results": {"notes": ["VASP then relaxed the perfect cell and four of the defect's structures in HSE06, on the same lattice. The perfect cell's atoms hardly moved. The valence-band top is the perfect cell's highest level, moved by r²SCAN's step from its k-point to the true top, and the gap of 6.0 eV is HSE06's by our DFT code.", "With r²SCAN, VASP also relaxed the states that are stable or nearly so in a larger supercell, of 182 atoms whose images lie 12.8 Å apart, and corrected them likewise. That changed their energies by −0.01 eV at 0 and −0.02 eV at −1. HSE06 wasn't run in that cell, and its energies at those charges are given the same changes.", "As the Fermi level rises through the gap, the defect's charge goes from 0 to −1. (0/−1) isn't settled: at a charge of 0, the study in r²SCAN, with self-interaction taken out, traps its hole, and the hybrid binds it less than that study does, and by under 0.6 eV if at all, starting from a structure from that study. Whatever that state's energy, the charges +1 and −1 cross 0.23 eV above the valence-band top and 5.75 eV below the conduction-band bottom, so the acceptor level is at least that deep. It isn't known whether the defect can turn positive.", "Counting from the valence-band top, the study from r²SCAN's energies, in the same gap, has (0/−1) at 1.07 eV. That study's energy at a charge of 0 isn't plain r²SCAN's, whose self-interaction tends to spread a carrier. The trapped hole's energy is taken from its orbital, as calculated in the same structure without that carrier.", "At a charge of −1, it has 6 O at 2.03 Å, where Al had 6 O at 1.91 Å.", "At a charge of +1 it can rearrange, but the best such structure that was found misses being stable by 0.01 eV where it comes nearest: it has 6 O at 1.92 to 2.04 Å, where Al had 6 O at 1.91 Å, and 2 O atoms have moved 0.8 Å off their sites, and two O have formed a bond of 1.50 Å.", "The defect's own relaxation in HSE06 gained 0.03 eV at +1 and 0.00 eV at −1. With self-interaction taken out, the study in r²SCAN traps a hole 1.07 eV from the valence-band top, at a charge of 0. Methods can differ by half an eV or more on such a carrier, even on one structure.", "These further numbers aren't settled. A state at a charge of 0 isn't counted, since a carrier is bound less than in r²SCAN with its self-interaction taken out. If it is counted, then by HSE06's own states, at +1, 0 and −1, (0/−1) lies 0.47 eV above the valence-band top. At a charge of 0 another structure lies 0.01 eV lower, but there a carrier has a wide orbital, which in so small a cell gains too much by exchange with itself.", "No starting structure put a second hole into the first one's distortion, so a state with two may lie lower than any here, which would deepen its level or add one.", "HSE06 often makes so wide a gap too narrow, by a few tenths of an eV or, in the widest, by over 2 eV, so levels may lie further from one edge or both than is given, and one just inside the true gap may be missed."]}, "run_times": {"this_property": ["Our DFT code, r²SCAN single point (14 atoms, 4×4×4 k-mesh): 7 s on 4 vCPUs (Intel Xeon Platinum 8488C).", "Our DFT code, HSE06 single point (14 atoms, 4×4×4 k-mesh): 12 s on 16 vCPUs (AMD EPYC).", "Our DFT code, r²SCAN single point with band energies (14 atoms, 5×5×5 k-mesh, bands at 4 k-points): 7 s on 4 vCPUs (AMD EPYC).", "Our DFT code, r²SCAN DFPT Γ-point phonons, permittivity and Born charges with their ground state (14 atoms, 4×4×4 k-mesh, further k-points of its own for the field's response): 27 s on 4 vCPUs (Intel Xeon 6975P-C).", "pydefect, finite-size charge corrections, 20 runs: 2 to 4 s each on 4 vCPUs, summing to 53 s.", "Its runs, timed or not, include those on the perfect crystal, and the semilocal search for the defect's structures."]}}